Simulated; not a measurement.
{"formula": "BaCaVF7", "space_group": "P2_1/c", "property": "effective masses", "method": {"name": "r²SCAN+U without spin–orbit coupling or phonons, as the bare bands' conductivity masses, averaged over each edge's carriers at 300 K", "program": "The DFT code and BoltzTraP2 26.3.1"}, "notes": ["A carrier's mass is the harmonic mean over directions.", "The distance to the next band is the least at one k-point, among the states within 0.1 eV of the edge.", "A density-of-states mass is that of one band with both spins which would hold as many carriers.", "The moments are held in their order, which a real crystal may have lost at 300 K. Another order, even of nearly the same energy, can halve or double a heavy mass.", "Values are capped at 50 mₑ. A heavier mass is only rough, and the interpolation's noise can make it far too light.", "These masses can depend strongly on the U, and with the same U two codes differed by a quarter in one of our tests. Real carriers in such a crystal may hop as small polarons, which are left out.", "The remaining notes are on the crystal's structure and ground state.", "In our tests on five chlorides and bromides, the gap in r²SCAN with a U was up to 1.5 eV too narrow. We have tested no fluoride, whose gap may be several eV too narrow.", "r²SCAN+U can choose the wrong magnetic order, or give one to a crystal that really has none."], "caution": "Some of these results are doubtful; see the notes after them.", "values": {"electron_mass_mₑ": "over 50", "electron_masses_by_direction_mₑ": {"at 7° from c": "over 50", "at 7° from the normal to the bc plane": "over 50", "along b": "over 50"}, "electron_density_of_states_mass_mₑ": 20, "effective_density_of_conduction_states_at_300_K_per_cm3": 2.2e+21, "conduction_bottom_at": "Γ", "distance_to_the_next_conduction_band_of_its_spin_eV": 0.0, "distance_to_the_conduction_bottom_of_the_other_spin_eV": 1.24, "hole_mass_mₑ": "over 50", "hole_masses_by_direction_mₑ": {"along c": "over 50", "along b": "over 50", "along a": "over 50"}, "hole_density_of_states_mass_mₑ": 20, "effective_density_of_valence_states_at_300_K_per_cm3": 2.3e+21, "valence_top_at": "Γ", "distance_to_the_next_valence_band_of_its_spin_eV": 0.0, "distance_to_the_valence_top_of_the_other_spin_eV": 2.79}, "structure": {"cell": {"a": 5.57, "b": 10.869, "c": 9.44, "beta": 92.04}, "sites": [["Ba", "4e", 0.2295, 0.1549, 0.476], ["Ca", "4e", 0.2174, 0.5731, 0.3642], ["V", "4e", 0.3036, 0.6532, 0.7051], ["F", "4e", 0.0246, 0.7371, 0.7726], ["F", "4e", 0.1047, 0.5206, 0.1458], ["F", "4e", 0.151, 0.5102, 0.6086], ["F", "4e", 0.2218, 0.7356, 0.5278], ["F", "4e", 0.4031, 0.5568, 0.8632], ["F", "4e", 0.4118, 0.1084, 0.8971], ["F", "4e", 0.4985, 0.7047, 0.2787]], "relaxed_in": "r²SCAN+U (U = 1 eV on V)", "starting_structure": "a calculated one from the Alexandria database"}, "ground_state": {"method": "r²SCAN+U", "program": "dft", "energy_above_hull_meV_per_atom": 30, "magnetic_order": "ferromagnetic", "kind_of_order_is_decided_in_this_method": false}, "notes_on_the_results": {"notes": ["Electrons, whose edge lies at Γ: 110 mₑ at 7° from c, 200 at 7° from the normal to the bc plane and 340 along b, with a harmonic mean of 180. Their density-of-states mass, that of one band with both spins which would hold as many carriers as all their valleys do, is 19.6 mₑ. At the edge's own wavevector, the next band of its spin lies 0.02 eV higher. Among the states within 0.1 eV of the edge, that vertical distance falls to zero. The other spin's edge lies about 1.24 eV higher.", "Holes, whose edge lies at Γ: 70 mₑ along c, 130 along b and 380 along a, with a harmonic mean of 120. Their density-of-states mass, that of one band with both spins which would hold as many carriers as all their valleys do, is 20.2 mₑ. At the edge's own wavevector, the next band of its spin lies 0.04 eV lower. Among the states within 0.1 eV of the edge, that vertical distance falls to zero. The other spin's edge lies about 2.79 eV lower.", "The gap of these bands, 1.88 eV, is well under HSE06's, 3.70, but HSE06 can overstate the gaps of such compounds, so either may be the nearer.", "The interpolation failed our checks on a uniform k-mesh of 108 points, so these masses are from one of 270, with any finer points near the band edges.", "The remaining notes are on the crystal's structure and ground state.", "The magnetic order is undecided, since the lowest states are too close to rank with confidence."], "on_the_method": {"known_error": "We have no test on magnets or on bands as narrow as its electrons' and holes', whose masses depend strongly on the functional and the U, and whose real carriers often hop as small polarons."}}, "run_times": {"this_property": ["r²SCAN+U single point with band energies, 8 runs (40 atoms, 72 k-points, spin-polarised): from 41 s (bands at 38 k-points) to 11 min (bands at 320 k-points) on 16 vCPUs, summing to 37 min.", "BoltzTraP2, band interpolation and Boltzmann transport, 2 runs (40 atoms, 12 bands): 3 s (114 irreducible k-points) and 5 s (38 irreducible k-points) on 4 vCPUs (AMD EPYC).", "Together these used 9.8 vCPU-hours."]}}